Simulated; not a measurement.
{"formula": "CuCoPtS4", "space_group": "Imma", "property": "Seebeck coefficient against doping and temperature", "of": {"carriers": "electrons"}, "method": {"name": "Boltzmann equation at a constant relaxation time, on r²SCAN's bands with spin–orbit coupling", "program": "The DFT code and BoltzTraP2 26.3.1", "known_error": "In our tests on 18 doped crystals with gaps under 1 eV in r²SCAN, it missed 76 measured coefficients by 24 μV/K in the median, and nine in ten by under 100."}, "notes": ["BoltzTraP2 interpolated the bands from 282 k-points that symmetry leaves distinct, and misses further points near the edges by about 1 meV.", "Each mass is that of one parabolic band with as many electrons and the same conductivity or Seebeck coefficient. Those are of the electrons alone, and count the undoped crystal's own among them.", "The values without an axis are for grains of all orientations side by side.", "While one sign of carrier conducts, the coefficient depends on how the relaxation time changes with energy, and not on its length. The second set of values has scattering in proportion to the density of states, which in doped crystals missed measurements by more, nearly always falling short, and sometimes had the wrong sign.", "Doping only moves the Fermi level in the static crystal's bands, which is crude at 10²¹ per cm³. Phonon drag and polarons are left out, and whether the crystal can be so doped or so heated isn't calculated.", "The remaining notes are on the crystal's structure and ground state.", "r²SCAN puts Cu's and Ag's filled d levels too high, so such a compound's gap is typically 0.6 to 1.1 eV too narrow, and can close."], "caution": "Some of these results are doubtful; see the notes after them.", "values": {"net_doping_per_cm3": [1e+18, 1e+19, 1e+20, 1e+21], "seebeck_coefficient_microvolt_per_K": {"300 K": [-585, -389, -209, -87], "600 K": [-609, -509, -317, -151], "900 K": [-317, -410, -373, -194]}, "seebeck_coefficient_with_scattering_by_density_of_states_microvolt_per_K": {"300 K": [-494, -300, -134, -35], "600 K": [-566, -417, -228, -83], "900 K": [-368, -394, -291, -126]}, "seebeck_coefficient_by_axis_microvolt_per_K": {"a": {"300 K": [-580, -384, -203, -84], "600 K": [-601, -503, -312, -148], "900 K": [-318, -408, -369, -191]}, "b": {"300 K": [-579, -383, -206, -86], "600 K": [-609, -506, -314, -150], "900 K": [-316, -408, -371, -192]}, "c": {"300 K": [-600, -403, -220, -92], "600 K": [-619, -520, -327, -157], "900 K": [-316, -413, -380, -198]}}, "conductivity_over_relaxation_time_1e18_per_ohm_m_s": {"300 K": [0.038, 0.38, 3.7, 34], "600 K": [0.046, 0.35, 3.5, 33], "900 K": [0.43, 0.58, 3.2, 30]}, "conductivity_over_relaxation_time_by_axis_1e18_per_ohm_m_s": {"a": {"300 K": [0.041, 0.41, 3.9, 34], "600 K": [0.047, 0.36, 3.5, 32], "900 K": [0.43, 0.58, 3.2, 30]}, "b": {"300 K": [0.043, 0.42, 4.0, 36], "600 K": [0.049, 0.38, 3.7, 34], "900 K": [0.46, 0.62, 3.4, 32]}, "c": {"300 K": [0.031, 0.31, 3.1, 32], "600 K": [0.041, 0.31, 3.1, 31], "900 K": [0.41, 0.55, 3.0, 29]}}, "undoped_seebeck_coefficient_microvolt_per_K": {"600 K": -416, "900 K": -300}, "undoped_seebeck_coefficient_with_scattering_by_density_of_states_microvolt_per_K": {"600 K": -523, "900 K": -362}, "undoped_seebeck_coefficient_by_axis_microvolt_per_K": {"a": {"600 K": -404, "900 K": -302}, "b": {"600 K": -423, "900 K": -300}, "c": {"600 K": -420, "900 K": -299}}, "undoped_conductivity_over_relaxation_time_1e18_per_ohm_m_s": {"600 K": 0.024, "900 K": 0.42}, "undoped_conductivity_over_relaxation_time_by_axis_1e18_per_ohm_m_s": {"a": {"600 K": 0.025, "900 K": 0.42}, "b": {"600 K": 0.026, "900 K": 0.44}, "c": {"600 K": 0.022, "900 K": 0.4}}, "undoped_carriers_of_each_sign_per_cm3": {"600 K": 5.5e+17, "900 K": 1e+19}, "fermi_level_above_the_conduction_band_bottom_eV": {"300 K": [-0.1, -0.04, 0.03, 0.15], "600 K": [-0.27, -0.16, -0.03, 0.13], "900 K": [-0.3, -0.26, -0.12, 0.09]}, "conductivity_mass_in_electron_masses": {"300 K": [0.73, 0.74, 0.76, 0.83], "600 K": [0.81, 0.81, 0.81, 0.87], "900 K": [0.88, 0.88, 0.88, 0.93]}, "seebeck_mass_in_electron_masses": {"300 K": [2.0, 2.1, 2.2, 3.1], "600 K": [2.6, 2.7, 2.7, 3.1], "900 K": [2.9, 2.9, 2.9, 3.0]}, "highest_power_factor_over_relaxation_time_1e10_W_per_m_K2_s": {"300 K": 26, "600 K": 74, "900 K": 110}, "doping_at_that_power_factor_per_cm3": {"300 K": 1e+21, "600 K": 1e+21, "900 K": 1e+21}, "seebeck_coefficient_at_that_power_factor_microvolt_per_K": {"300 K": -87, "600 K": -151, "900 K": -194}, "with_a_coefficient_of_at_least_100_microvolt_per_K": {"highest_power_factor_over_relaxation_time_1e10_W_per_m_K2_s": {"300 K": 24}, "doping_at_that_power_factor_per_cm3": {"300 K": 7e+20}, "seebeck_coefficient_at_that_power_factor_microvolt_per_K": {"300 K": -101}}, "gap_of_these_bands_eV": 0.67}, "structure": {"cell": {"a": 6.775, "b": 6.952, "c": 9.717}, "sites": [["Cu", "4e", 0, 0.25, 0.6305], ["Co", "4c", 0.25, 0.25, 0.25], ["Pt", "4a", 0, 0, 0], ["S", "8h", 0, 0.0297, 0.2445], ["S", "8i", 0.2369, 0.25, 0.0171]], "relaxed_in": "r²SCAN", "starting_structure": "a calculated one from the Alexandria database"}, "ground_state": {"method": "r²SCAN", "program": "dft", "energy_above_hull_meV_per_atom": 0, "magnetic_order": "none"}, "notes_on_the_results": {"notes": ["The undoped crystal's own electrons and holes change the coefficient by 10 μV/K or more up to 10¹⁸ per cm³ at 600 K and up to 10¹⁹ at 900 K, and the second set's often at heavier doping and lower temperature too. Those values hang on the gap, and on giving electrons and holes the same relaxation time. r²SCAN usually makes a gap too narrow. HSE06 gives these bands a gap of 1.16 eV.", "The bands have a gap of 0.67 eV, against a gap of 0.63 eV without spin–orbit coupling.", "Within 0.3 eV of their bottom, the conduction bands have minima at a point near k = (0.53, 0.44, 0) (4 valleys), at the zone-boundary point k = (0, 0, 1) (one valley, 0.04 eV higher), at the zone-boundary point k = (0, 0, 1) (one valley, 0.11 eV higher), at the zone-boundary point k = (0, 0, 1) (one valley, 0.14 eV higher) and further off at other points. Here k is in the reciprocal axes of the conventional cell. Valleys with a barrier of under 15 meV between them count as one.", "The undoped values hang on the gap, and the coefficient above all on the assumption that electrons and holes have the same relaxation time. At 300 K the gap is too wide for the sums to give them.", "The highest power factor is sought among the dopings of 10¹⁷ to 10²¹ per cm³ that give the coefficient the carriers' own sign, and leave the Fermi level within 0.5 eV of the gap. At 300, 600 and 900 K it is still rising at one of those limits. At 300 K its coefficient is under 100 μV/K in size, so the carriers' own conduction of heat would leave a poor thermoelectric."]}, "run_times": {"this_property": ["r²SCAN+SOC single point with band energies, 4 runs (14 atoms, 72 k-points): from 13 s (bands at 5 k-points) to 62 s (bands at 189 k-points) on 16 vCPUs (AMD EPYC), summing to 2.2 min.", "BoltzTraP2, band interpolation and Boltzmann transport (14 atoms, 14 bands, 282 irreducible k-points): 17 s on 4 vCPUs (AMD EPYC).", "BoltzTraP2, band interpolation and search for valleys (14 atoms, 14 bands, 282 irreducible k-points): 12 s on 4 vCPUs (AMD EPYC).", "Together these used 37 vCPU-minutes."]}}